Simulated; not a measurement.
{"formula": "Ba2AgTeO6", "space_group": "I4/m", "property": "relaxed structure and formation energy", "method": {"name": "r²SCAN", "program": "dft", "known_error": "On oxides and halides in our tests, it missed measured formation enthalpies by 0.07 eV per atom and volumes by 1% on average. Its competing phases and elements may have used any of our builds. Put on one zero, their energies agreed within 0.13 meV per atom in nine of ten, but about one magnetic run in fifty ended in another state."}, "notes": ["A learned potential took the relaxation's first steps, and DFT finished it. No distortion of lower symmetry was looked for, except any that an order of spins or orbitals brings, so the crystal may be unstable against one.", "The values with spin–orbit coupling rest on a further run, with no atom moved and the spins started along c. All the others leave it out.", "The hull is built from a list of measured and predicted phases of these elements, in the same method. Most of those were relaxed by a learned potential and then loosely by DFT, which in a few left the potential's cell as it was.", "In our tests the cohesive energies of 22 transition metals missed by 0.4 eV per atom on average, and a compound carries its elements' errors in proportion.", "A label such as O1 counts that element's sites, in the structure's order.", "The formation energy is relative to fcc Ag, bcc Ba, trigonal Te and O₂ molecules.", "Our list of phases has no other structure of this formula, so none was compared.", "Its gap is called direct or indirect in the zone of the magnetic cell, which is twice as large as the crystal's primitive cell and folds its bands.", "r²SCAN can choose the wrong magnetic order, or give one to a crystal that really has none."], "caution": "Some of these results are doubtful; see the notes after them.", "values": {"formation_energy_eV_per_atom": -1.881, "energy_above_hull_meV_per_atom": 0, "cohesive_energy_eV_per_atom": 4.51, "band_gap_eV": 0.44, "gap_is_direct": false, "least_direct_gap_eV": 0.58, "density_g_per_cm3": 6.82, "volume_Å3_per_atom": 14.75, "magnetic_order": "antiferromagnetic", "kind_of_order_is_decided_in_this_method": true, "net_moment_μB_per_formula_unit": 0.0, "formation_energy_with_spin_orbit_eV_per_atom": -1.874, "band_gap_with_spin_orbit_eV": 0.43, "dimensions_of_bonding": 3, "is_polar": false, "nearest_neighbours_Å": {"Te–O": 1.92, "Ag–O": 2.17, "Ba–O": 2.8}, "neighbours": {"Ag": "6 O (4 at 2.17 and 2 at 2.56 Å) [AgO₆ octahedron, uneven bonds]", "Ba": "12 O (4 at 2.80, 4 at 2.89 and 4 at 3.27 Å) [distorted BaO₁₂ cuboctahedron]", "Te": "6 O (2 at 1.92 and 4 at 1.95 Å) [TeO₆ octahedron]", "O1": "1 Te at 1.92 Å, 1 Ag at 2.56 Å (Te–O–Ag 180°) and 4 Ba at 2.89 Å", "O2": "1 Te at 1.95 Å, 1 Ag at 2.17 Å (Te–O–Ag 160°) and 4 Ba (2 at 2.80 and 2 at 3.27 Å)"}, "shortest_distances_of_other_pairs_Å": {"Ag–Ba": 3.64, "Ba–Te": 3.64}, "lowest_mixture_of_other_formulas": [{"formula": "Ba3Te2O9", "space_group": "P6_3/mmc", "share_of_atoms": 0.583, "formation_energy_eV_per_atom": -2.157, "structure_is_from": "the Materials Project"}, {"formula": "BaAg2O4", "space_group": "I4_1/a", "share_of_atoms": 0.175, "formation_energy_eV_per_atom": -1.074, "structure_is_by_analogy": true}, {"formula": "Ba3TeO6", "space_group": "P-1", "share_of_atoms": 0.167, "formation_energy_eV_per_atom": -2.497, "structure_is_by_analogy": true}, {"formula": "Ag2O", "space_group": "Pn-3m", "share_of_atoms": 0.075, "formation_energy_eV_per_atom": -0.148, "structure_is_from": "the Materials Project"}], "energy_above_that_mixture_meV_per_atom": -7}, "structure": {"cell": {"a": 5.741, "c": 8.952}, "sites": [["Ag", "2a", 0, 0, 0], ["Ba", "4d", 0, 0.5, 0.25], ["Te", "2b", 0, 0, 0.5], ["O", "4e", 0, 0, 0.2858], ["O", "8h", 0.2197, 0.3081, 0]], "relaxed_in": "r²SCAN", "before_relaxation": {"source": "a calculated one, made by putting other elements into a structure from the Materials Project or the Crystallography Open Database and relaxing it with the learned potential PET-OMat", "space_group": "I4/m", "cell": {"a": 5.833, "c": 9.028}, "sites": [["Ag", "2a", 0, 0, 0], ["Ba", "4d", 0, 0.5, 0.25], ["Te", "2b", 0, 0, 0.5], ["O", "4e", 0, 0, 0.2846], ["O", "8h", 0.2204, 0.3052, 0]]}}, "notes_on_the_results": {"notes": ["Through its 6 O, Ag shares faces with 8 Ba, and corners with 6 Te. Through its 12 O, Ba shares faces with 4 Ag, 6 Ba and 4 Te, and corners with 12 Ba. Through its 6 O, Te shares faces with 8 Ba, and corners with 6 Ag.", "The relaxed crystal is itself among the listed phases, one from our own calculations.", "Without a U, the gap in r²SCAN of a compound with moments on an open d shell can be several times too narrow."]}, "run_times": {"relaxation_and_ground_state": ["The learned potential PET-MAD, first guess at the structure, which DFT may not use (10 atoms): 15 s on 4 vCPUs (AMD EPYC).", "r²SCAN single point, 7 runs: from 9 s (10 atoms, 4×4×4 k-mesh, spin-polarised) to 21 s (10 atoms, 245 k-points, spin-polarised) on 4 vCPUs (AMD EPYC), summing to 94 s.", "r²SCAN single point, 8 runs (spin-polarised): from 8 s (20 atoms, 64 k-points, light settings) to 71 s (20 atoms, 256 k-points) on 16 vCPUs (AMD EPYC), summing to 4.2 min.", "r²SCAN relaxation, 4 runs (spin-polarised): from 15 s (10 atoms, 245 k-points, 7 steps) to 56 s (20 atoms, 256 k-points, 5 steps) on 16 vCPUs (AMD EPYC), summing to 2.2 min.", "r²SCAN single point with band energies, 4 runs (20 atoms, spin-polarised): from 14 s (48 k-points, bands at 15 k-points) to 67 s (256 k-points, bands at 275 k-points) on 16 vCPUs (AMD EPYC), summing to 2.7 min.", "r²SCAN+SOC single point with band energies (20 atoms, 48 k-points, bands at 15 k-points): 3.3 min on 16 vCPUs (AMD EPYC).", "Together these used 3.4 vCPU-hours."]}}